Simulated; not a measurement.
{"formula": "ScZr3Ir2", "space_group": "Pmc2_1", "property": "Mössbauer parameters", "of": {"nucleus": "193Ir"}, "method": {"name": "r²SCAN", "program": "dft", "known_error": "These runs use's own PAW data, which differ from the ground state's."}, "notes": ["Spin–orbit coupling is left out, which can move the gradients at and beside Ir. In our tests it moved some heavy elements' by next to nothing, and Bi's in Bi₂Se₃ by over half."], "values": {"sites": {"Ir1": {"isomer_shift_mm_per_s": 2.39, "quadrupole_splitting_mm_per_s": 3.25, "Vzz_1e21_V_per_m2": 21.1, "asymmetry": 0.04, "Vzz_axis": "at 36° to its shortest bond (to Sc)"}, "Ir2": {"isomer_shift_mm_per_s": 2.61, "quadrupole_splitting_mm_per_s": 3.25, "Vzz_1e21_V_per_m2": 21.1, "asymmetry": 0.0, "Vzz_axis": "at 34° to its shortest bond (to Zr)"}}, "mean_isomer_shift_mm_per_s": 2.5}, "structure": {"cell": {"a": 4.531, "b": 8.142, "c": 6.652}, "sites": [["Sc", "2a", 0, 0.0751, 0], ["Zr", "2a", 0, 0.3311, 0.3623], ["Zr", "2b", 0.5, 0.1629, 0.66], ["Zr", "2b", 0.5, 0.4231, 0.0167], ["Ir", "2a", 0, 0.3372, 0.7635], ["Ir", "2b", 0.5, 0.1671, 0.2595]], "relaxed_in": "r²SCAN", "starting_structure": "a calculated one from the Alexandria database"}, "ground_state": {"method": "r²SCAN", "program": "dft", "energy_above_hull_meV_per_atom": 0, "magnetic_order": "none"}, "notes_on_the_results": {"notes": ["The parameters are for atoms at rest. Velocities are for the γ ray of 73 keV. The splitting has the sign of eQVzz, for the ground level's tabulated quadrupole moment Q of +751 mb (Stone, IAEA, INDC(NDS)-0833, 2021). A site's number counts its element's sites in the structure's order.", "By Löwdin's projections in the DFT code, Ir1's d orbitals hold 8.00 electrons, and dxy + dx²−y² − (dxz + dyz)/2 − dz² is −0.04, with z along the axis of Vzz; Ir2's d orbitals hold 8.00 electrons, and dxy + dx²−y² − (dxz + dyz)/2 − dz² is +0.02, with z along the axis of Vzz. These counts move charge from anions to cations, so they compare only between sites with like neighbours, and to about 0.03 electron. A positive imbalance makes Vzz more positive, but uneven p orbitals, which aren't counted, often outweigh it.", "The isomer shift is against Ir metal, from the density at the nucleus by a straight line that is fitted to the measured shifts of 7 sites. So few sites make the known error itself unsure, and five of them are complex ions, which we calculated in salts of our own choice."]}, "run_times": {"this_property": ["r²SCAN single point with electric field gradients (12 atoms, 792 k-points): 4.1 min on 4 vCPUs (Intel Xeon).", "r²SCAN single point with electric field gradients on a coarser k-mesh as a check (12 atoms, 360 k-points): 66 s on 4 vCPUs (Intel Xeon).", "r²SCAN single point (12 atoms, 360 k-points): 22 s on 16 vCPUs (AMD EPYC).", "Together these used 27 vCPU-minutes."]}}